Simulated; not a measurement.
{"formula": "CsTiF4", "space_group": "P4/nmm", "property": "surface energy and band edges", "of": {"face": "(1 0 0)", "terminations": ["half a plane of CsF, with F at 1.70 Å beneath it as cut", "half a plane of CsF, with F at 1.70 Å beneath it as cut"]}, "method": {"name": "r²SCAN+U (U = 1.4 eV on Ti) on a slab, with HSE06 for the band edges that are marked so", "program": "dft", "known_error": "Magnets with a gap are untested, and on ten faces of other crystals ionisation energies were on average 0.8 eV too low in r²SCAN and 0.4 eV off in HSE06, and up to 1.7 and 1.1 too low. No slab in those tests had a U."}, "notes": ["The slab was started in the crystal's magnetic order, and no other was tried at the face.", "The band edges are the crystal's own, and leave out the face's states in the gap, which either side may hold.", "The moments are sizes, for each element's outermost atoms, however deep those lie. Each is within a sphere whose radius is about 0.4 of its atom's shortest bond, so a change in that bond at the face changes the value by that alone.", "The cut leaves half of one plane on each side, and a face that ends in a whole plane can have very different values.", "The cut breaks 23.2 Cs–F (3.00 to 3.45 Å) and 3.9 Ti–F (2.04 Å) bonds per nm², for the two new faces together.", "The slab's two sides end in the same planes, but their atoms may lie differently, so its energy and stress are their means, and any pair of numbers has one for each.", "In the slab's middle, the orbitals that have a U started from the crystal's own filling. Near its faces they went on from a thinner slab's, which had started from that too. The free atoms were slightly shaken. The outer ions' other fillings weren't searched, and one may lie lower.", "The slab is bare and stoichiometric. A learned potential (PET-OMat) chose its cut and starting positions, from which r²SCAN+U relaxed it, with its middle held. A reconstruction may have been missed.", "The remaining notes are on the crystal's structure and ground state.", "In our tests on five chlorides and bromides, the gap in r²SCAN with a U was up to 1.5 eV too narrow. We have tested no fluoride, whose gap may be several eV too narrow.", "r²SCAN+U can choose the wrong magnetic order, or give one to a crystal that really has none.", "A U can give moments to a compound with one d electron that really has none, as it does the metal SrVO₃, and VO₂, whose ions really pair."], "caution": "Some of these results are doubtful; see the notes after them.", "structure": {"origin_choice": 2, "cell": {"a": 7.994, "c": 6.478}, "sites": [["Cs", "2a", 0.75, 0.25, 0], ["Cs", "2c", 0.25, 0.25, 0.0618], ["Ti", "4e", 0, 0, 0.5], ["F", "8i", 0.25, 0.5047, 0.4389], ["F", "8j", 0.0369, 0.0369, 0.7848]], "relaxed_in": "r²SCAN+U (U = 1.4 eV on Ti)", "starting_structure": "a measured one from the Crystallography Open Database", "slab": {"atoms": 72, "thickness_A": 24.0, "surface_cell": {"a": 6.48, "b": 7.99, "gamma": 90.0}}}, "values": {"mean_surface_energy_J_per_m2": 0.48, "ionisation_energy_eV": [3.64, 3.72], "electron_affinity_eV": [1.39, 1.47], "ionisation_energy_hse06_eV": [4.34, 4.42], "electron_affinity_hse06_eV": [0.81, 0.9], "filled_surface_states_above_valence_top_eV": 0.58, "mean_tensile_surface_stress_averaged_over_directions_N_per_m": 0.0, "outer_atoms_move_out_from_slab_middle_A": [{"Cs": -0.07, "F": -0.11}, {"Cs": -0.15, "F": -0.18}], "moment_within_spheres_of_topmost_atoms_μB": [{"Ti": 0.68}, {"Ti": 0.69}], "their_moment_within_spheres_in_the_crystal_μB": [{"Ti": 0.7}, {"Ti": 0.7}]}, "ground_state": {"method": "r²SCAN+U", "program": "dft", "energy_above_hull_meV_per_atom": 0, "magnetic_order": "antiferromagnetic"}, "notes_on_the_results": {"notes": ["In HSE06 the crystal and the slab may have their open shells in different states, so its band edges are less sure.", "Another cut of this face gives 0.49 J/m², as the mean of its two sides."]}, "run_times": {"this_property": ["The learned potential PET-OMat, first guess at the structure, which DFT may not use (24 atoms): 8 s on 4 vCPUs (AMD EPYC).", "The learned potential PET-OMat, screening and relaxations of candidate slabs, 4 runs: from 3.0 min (at most 96 atoms, 1 face) to 7.9 min (at most 96 atoms, 10 faces) on 16 vCPUs, summing to 21 min.", "r²SCAN+U relaxation in a fixed cell, 11 runs (spin-polarised): from 33 s (24 atoms, 36 k-points, 5 steps) to 9.5 min (96 atoms, 6 k-points, cell with vacuum, 9 steps) on 16 vCPUs, summing to 32 min.", "r²SCAN+U single point (24 atoms, 36 k-points, spin-polarised): 25 s on 4 vCPUs (AMD EPYC).", "r²SCAN+U single point, 15 runs (spin-polarised): from 14 s (24 atoms, 48 k-points) to 3.6 min (72 atoms, 12 k-points, cell with vacuum) on 16 vCPUs, summing to 21 min.", "r²SCAN+U single point with band energies, 3 runs (72 atoms, bands at 20 k-points, spin-polarised, cell with vacuum): from 3.3 min to 4.0 min (both of those: 12 k-points) on 16 vCPUs, summing to 11 min.", "r²SCAN+U single point with band energies (24 atoms, 16 k-points, bands at 1 k-point, spin-polarised): 20 s on 4 vCPUs (AMD EPYC).", "HSE06 single point (24 atoms, 16 k-points, spin-polarised): 30 s on 16 vCPUs (AMD EPYC).", "HSE06 single point, 3 runs (48 atoms, 4 k-points, spin-polarised, cell with vacuum): 51 to 61 min each on 16 vCPUs, summing to 2.7 h.", "Together these used 67 vCPU-hours.", "These runs were for 5 cuts of its faces together."]}}